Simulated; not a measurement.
{"formula": "Mg6HfS8", "space_group": "Fm-3m", "property": "elastic stiffness", "method": {"name": "r²SCAN, from the stresses under strains of about 1% with the atoms relaxed, at 0 K", "program": "dft", "known_error": "In our tests of r²SCAN on semiconductors and insulators without moments, the bulk modulus was typically 6% from the measured one (167 crystals), and the shear modulus 4%, mostly too high (57)."}, "notes": ["The constants are the independent ones, in Voigt's notation.", "The first three moduli are a polycrystal's, as Hill's means of Reuss's and Voigt's bounds, and they give the sound speeds and the Debye temperature. The hydrostatic bulk modulus is a single crystal's, in the limit of zero pressure. The minimum conductivity is Cahill's estimate of what vibrations alone would carry in the same solid fully disordered, at high temperature, and isn't the crystal's.", "An elastically stable crystal can still have unstable vibrations.", "The values leave out spin–orbit coupling.", "The remaining notes are on the crystal's structure and ground state.", "The gap in r²SCAN is typically 20 to 30% too narrow, by our tests."], "structure": {"cell": {"a": 10.428}, "sites": [["Mg", "24d", 0, 0.25, 0.25], ["Hf", "4a", 0, 0, 0], ["S", "8c", 0.25, 0.25, 0.25], ["S", "24e", 0.2441, 0, 0]], "relaxed_in": "r²SCAN", "starting_structure": "a calculated one, made by putting other elements into a structure from the Materials Project or the Crystallography Open Database and relaxing it with the learned potential PET-OMat"}, "values": {"bulk_modulus_GPa": 68.5, "shear_modulus_GPa": 46.9, "young_modulus_GPa": 115, "poisson_ratio": 0.22, "elastically_stable": true, "elastic_constants_GPa": {"C11": 126, "C12": 39.8, "C44": 49.6}, "density_g_per_cm3": 3.4, "hydrostatic_bulk_modulus_GPa": 68.5, "bulk_modulus_bounds_GPa": [68.5, 68.5], "shear_modulus_bounds_GPa": [46.8, 47.0], "universal_anisotropy_index": 0.02, "bulk_over_shear_modulus": 1.46, "young_moduli_along_x_y_z_GPa": [107, 107, 107], "linear_compressibilities_along_x_y_z_per_TPa": [4.86, 4.86, 4.86], "longitudinal_sound_speed_km_per_s": 6.21, "transverse_sound_speed_km_per_s": 3.71, "mean_sound_speed_km_per_s": 4.11, "debye_temperature_K": 459, "minimum_lattice_thermal_conductivity_W_per_m_K": 1.1}, "ground_state": {"method": "r²SCAN", "program": "dft", "energy_above_hull_meV_per_atom": 10, "magnetic_order": "none"}, "run_times": {"this_property": ["r²SCAN relaxation in a fixed cell for the elastic constants, 2 runs (15 atoms, 4×4×4 k-mesh, 3 steps): 11 s each on 16 vCPUs (AMD EPYC).", "r²SCAN relaxation in a fixed cell for the elastic constants (15 atoms, 4×4×4 k-mesh, 2 steps): 11 s on 4 vCPUs (AMD EPYC).", "Together these used 6.6 vCPU-minutes."]}}